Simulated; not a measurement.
{"fragment": "SiH3SiHSiH3", "formula": "Si3H7", "covered_by": "Me-amd*, 3 in the cell, or 1.9 a nm²", "abbreviations": {"Me-amd": "N,N'-dimethylacetamidinate, C4H9N2"}, "face": "NiSi(111)", "about": "Part of a network of reactions for the thermal atomic layer deposition of NiSi on itself. The slab was cut from the crystal at rev-vdW-DF2's lattice (a = 5.156, b = 3.364, c = 5.600 Å), and is 8.2 Å thick, with its lowest 57% of atoms held and Ni and Si outermost. In rev-vdW-DF2 it had the lowest surface energy, by only 1 to 3%, of 39 endings of 9 low-index faces that aren't polar, each in its smallest cell, at chemical potentials midway between those of the film's equilibria with its two neighbouring solids. In rev-vdW-DF2's tests of this slab with Cl, CO and an adatom, a finer k-mesh than the energies' moved an energy of adsorption by up to 0.01 eV (0.8%), a wider cell (where the site was the same) by 0.009 eV (0.7%), and more held layers by 0.03 eV (2.3%), where the percentages are of those energies' mean size.", "method": "Plane-wave PAW DFT in our DFT code. rev-vdW-DF2 made the structures and vibrations, from starts that learned potentials proposed, and r²SCAN+rVV10, optB88-vdW and RPBE are single points on those structures. optB88-vdW is close kin to rev-vdW-DF2, so their agreement shows little. RPBE has no dispersion, so it binds large fragments too weakly, to the slab and to each other. A star marks what is adsorbed. Energies are electronic, with no zero-point energy unless they say so. PET-MAD ran with D3 dispersion. The slab is Ni56Si64, with its lowest 68 atoms held, in a cell of 1.54 nm² by 27.5 Å, with a dipole correction. Its k-mesh is 2×2 shifted for structures and 3×3 shifted for energies, which are extrapolated from a Gaussian smearing of 0.2 eV. Each energy had a search for lower electronic states. rev-vdW-DF2's also tested for a magnet, and the other methods have spin only where it found one. In a bond or a structure the slab's atoms are marked (s) and the layer's (l), and z is from the slab's highest atom under the layer alone. Atoms count as bonded within 1.22 times the sum of their covalent radii plus 0.1 Å, and hollows of different stacking aren't told apart. Wavenumbers are with the slab held still, so by the reduced mass the stretch of a bond to one of its atoms is too low, by up to about half where that atom is much the lighter. The layer is held still too, so the stretch of a heavy atom's bond to one of its light atoms can be several times too low. The layer's copies are spectators, and whatever the equation names is added to them. Every structure has that same count, which stay whole on the slab but are arranged anew, and its energy is taken against the layer alone, as its own search arranged it, which needn't be the lowest way. What is added can squeeze the spectators into the rest of a small cell, which can cost more than on a wide face at this coverage. Only a metal atom that is added, bare or in a complex, may bond to spectators, and not if one of its ligands is their like. Any other bond to one counts as another species, and so as another step. Whether such a layer would form, or last at a process's temperature, isn't tested here.", "the_layer_alone_in_rev-vdW-DF2": {"copies_by_their_bonds": {"C to 1 Si; N to 1 Si (×2)": 2, "N to 1 Si (×2)": 1}}, "known_errors": ["Against 9 binding energies of H, O and small molecules on Ru, Rh and Ir, derived from measurements, the mean absolute error was 0.33 eV (29% of the mean size) in rev-vdW-DF2, 0.49 (43%) in r²SCAN+rVV10, 0.33 (29%) in optB88-vdW and 0.29 (25%) in RPBE. In rev-vdW-DF2, all of them were too strong. RPBE's error is mostly that of NH₃ and two alkanes, which it binds too weakly or not at all. In rev-vdW-DF2, 7 differences between them of over 0.2 eV (0.61 on average) were 25% off, and 100% had the right sign. So rev-vdW-DF2 missed our pass mark (0.2 eV and 25%, with differences under 50% off and 85% right in sign). Trends between faces are barely tested. No measured case had a halogen, a precursor or a large ligand, or was on Mo or a compound.", "That check is of clean faces. Among spectators only two values were checked, water's binding among O on Ru and CO's barrier to burning among O on Rh (with 0.44 of a layer, against the measured 0.5), and the mean absolute error was 0.18 eV (20% of the mean size) in rev-vdW-DF2, 0.33 (37%) in r²SCAN+rVV10, 0.18 (21%) in optB88-vdW and 0.27 (30%) in RPBE. These are too few for a pass.", "A lower arrangement may exist. A fragment that is no step's reactant has seldom had such a start.", "Of 161 random states and tops on covered faces, a search twice as long from another seed found one lower by over 0.1 eV for 29 (18%), by 1.12 eV at most, and only a higher one for 25. It found one for 1 of the 2 that had none.", "In 14 random cases with no spin in the narrower cells, VASP's r²SCAN+rVV10 gave the saddles' heights over their two ends within 0.008 eV of this program's on average (1.0% of their mean size), and 0.04 eV at worst."], "search": "The learned potential PET-MAD relaxed 120 starts, and then 64 changes to the lowest. Some were set aside, as it broke up (6 starts). Another learned potential relaxed the lowest again. DFT relaxed 4 of the proposed structures.", "reaction": "3 SiH4(g) → SiH3SiHSiH3* + 2.5 H2(g)", "its_energy_eV": {"covered": {"rev-vdW-DF2": -0.99, "r²SCAN+rVV10": -0.96, "optB88-vdW": -1.09, "RPBE": -0.01, "range": "1.08 eV, 142% of their mean size (0.13 eV without RPBE)", "signs": "too near zero to tell"}, "clean": {"rev-vdW-DF2": -1.17, "r²SCAN+rVV10": -1.23, "optB88-vdW": -1.2, "RPBE": -0.31}}, "rise_from_the_clean_face_eV": {"rev-vdW-DF2": 0.18, "r²SCAN+rVV10": 0.27, "optB88-vdW": 0.11, "RPBE": 0.3, "range": "0.19 eV, 88% of their mean size (0.16 eV without RPBE)", "signs": "agree"}, "in_rev-vdW-DF2": {"bonded": "Si to 1 Si", "bonded_on_the_clean_face": "Si to 1 Si", "bonds_to_the_slab_Å": {"Si5–Si(s)": [2.37]}, "own_bonds_Å": {"Si1–H2": 1.5, "Si1–H3": 1.5, "Si1–H4": 1.5, "Si1–Si5": 2.35, "Si5–H6": 1.51, "Si5–Si7": 2.35, "Si7–H8": 1.5, "Si7–H9": 1.5, "Si7–H10": 1.5}, "bader_charge_e": -0.25, "bader_charges_e": {"Si1": 1.78, "Si5": 0.7, "Si7": 1.85}, "work_function_eV": {"the_layer_alone": 3.22, "with_it": 3.24}, "wavenumbers_cm-1": "46 50 63 96 103 121 131 168 228 402 406 412 474 482 535 640 649 828 850 906 911 917 925 2045 2090 2098 2108 2116 2130 2137", "to_the_nearest_spectators_Å": ["H9–H(l) 2.55", "H10–H(l) 2.67", "Si1–H(l) 3.09"], "structure_Å": "Si1 0.00 0.00 3.65; H2 0.02 0.87 4.87; H3 -0.17 -1.41 4.14; H4 1.36 0.09 3.03; Si5 -1.74 0.65 2.20; H6 -1.64 2.15 2.22; Si7 -3.66 0.09 3.44; H8 -3.50 0.56 4.86; H9 -4.92 0.71 2.92; H10 -3.86 -1.39 3.49; Si(s) -1.45 -0.20 0.00; H(l) -6.85 2.11 1.99; H(l) -3.47 -3.86 2.57; H(l) 0.92 -2.70 2.46"}, "notes": ["Some of the clean face's values are from a cell of another width."], "run_times": ["a search for a fragment's layers with the learned potential PET-MAD (240 atoms): 5,788 s on 16 vCPUs (AMD EPYC).", "anneals by molecular dynamics, and relaxations with a learned potential, and not DFT (165 atoms): 123 s on one shared H100.", "relaxations with a learned potential, and not DFT, 2 runs (165 to 175 atoms): 2 to 4 s each on one shared H100.", "rev-vdW-DF2 relaxation of a slab in our DFT code, 9 runs (165 to 175 atoms): 231 to 1,272 s each on 16 vCPUs (AMD EPYC, Intel Xeon).", "rev-vdW-DF2 single point on a slab in our DFT code, with a search for lower electronic states, 3 runs (165 to 175 atoms): 83 to 1,518 s each on 16 vCPUs (AMD EPYC, Intel Xeon).", "a search for a fragment's poses with the learned potential PET-MAD (130 atoms): 757 s on 16 vCPUs (AMD EPYC).", "a search for a fragment's poses among spectators with the learned potential PET-MAD (175 atoms): 1,531 s on 16 vCPUs (AMD EPYC).", "r²SCAN+rVV10 single point on a slab in our DFT code, with a search for lower electronic states, 2 runs (165 to 175 atoms): 395 to 633 s each on 16 vCPUs (AMD EPYC, Intel Xeon).", "optB88-vdW single point on a slab in our DFT code, with a search for lower electronic states, 2 runs (165 to 175 atoms): 149 to 292 s each on 16 vCPUs (AMD EPYC, Intel Xeon).", "RPBE single point on a slab in our DFT code, with a search for lower electronic states, 2 runs (165 to 175 atoms): 75 to 126 s each on 16 vCPUs (AMD EPYC).", "a run of our DFT code that needed more memory (175 atoms): 1,712 s on 16 vCPUs (Intel Xeon).", "rev-vdW-DF2 single point on a slab in our DFT code, with a search for lower electronic states (175 atoms): 342 s on 32 vCPUs (AMD EPYC).", "rev-vdW-DF2 force constants of an adsorbate by finite differences in our DFT code, 2 runs (175 atoms): 655 to 1,071 s each on 16 vCPUs (AMD EPYC)."]}